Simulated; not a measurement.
{"material": "amorphous Ca₂Ga₂O₅ on Si", "family": "amorphous insulators on silicon, germanium and other cubic channels", "design": {"channel": "Si", "host": "Ga", "guest": "Ca", "share": 0.5, "nitrogen": 0}, "what": "one periodic stack of amorphous Ca₂Ga₂O₅ and Si(001), with two interfaces", "formula": "Ca28Ga28O86Si88", "method": "A stack is periodic, with two abrupt interfaces on Si(001), and has no native oxide, interlayer, hydrogen or fixed charge. The insulator has just enough extra anions to take the electrons of the faces' cut bonds. The insulator was melted and quenched between the faces by the learned potential PET-MAD, with every mass set to 25 u, under restraints that keep the channel whole, its back bonds free of anions, the anions apart and the film unpolarised. Then r²SCAN relaxed it for up to about eight steps at one k-point, with the channel's inner planes held, and lined up the two sides by the potentials at their atoms. The insulator's edges are medians over 6 cells of the glass alone, which PET-MAD quenched and r²SCAN relaxed. They are from PBE0 with 1/ε∞ of exact exchange, in one snapshot of PET-MAD's zero-point and 300 K vibrations. The channel's edges are HSE06's at r²SCAN's lattice, with the valence edge raised as spin–orbit coupling raises r²SCAN's. The code is our DFT code, but for the channel's lattice and spin–orbit shift and the glass's ε∞, which are VASP's.", "check_against_measurements": {"summary": "This method failed its check, against internal photoemission from one group on 12 channels and photoemission from seven groups on silicon. Between channels, a change in the insulator's conduction edge over the channel's valence edge was 0.68 eV off (root mean square), where 0.5 was allowed and predicting no change gives 0.70. A change of insulator was 0.69 eV off for electrons, against 0.64, and 0.87 for holes, against 0.92. Without silica, both were about twice as far off as predicting no change. Against internal photoemission, the conduction edges of insulators other than silica lay 0.5 eV too low on silicon, on average, and 0.5 eV too high on germanium. Barriers for holes were 0.7 eV too high on average, and Al₂O₃'s and HfO₂'s on silicon 0.9 to 2.3 eV too high. Nine of the alloy channels weren't compared, SiGe among them. The channel's gap, which the barrier for electrons subtracts, is unchecked, as are the density, the permittivity and the bonds.", "properties": {}}, "caveats": ["The potential feels no long-range field, and it sets where the ions near the interface end up, and so the interface's dipole. Melting eight pairs again in r²SCAN moved their mean barriers by up to 0.7 eV, and the standard errors leave that out.", "A stack has a gap if r²SCAN gives it over 0.3 eV at its one k-point. The others are averaged in, and the mean is unsound if they are the majority.", "By our own rule, a cell is partly crystallised if its cations' strongest Bragg peak is over half a perfect crystal's. Glassy ones have 0.15 to 0.4 of it, and some lie between.", "The hybrid's gaps of these glasses can miss those of real films by about 2 eV either way. Silica's is 9.9 eV against a measured 8.9 (Afanas'ev and Stesmans, 2000)."], "this_stack": {"electron_barrier_ev": 0.79, "hole_barrier_ev": 3.413, "r2scan_gap_at_one_k_point_ev": 1.218}, "mean_of_all_stacks": {"electron_barrier_ev": 0.701, "hole_barrier_ev": 3.503, "percent_with_a_gap": 100.0}, "partly_crystallised": false, "strongest_bragg_peak_of_the_cations": 0.322, "mean_atom_of_the_channel_faces": {"bonds_to_insulator_anions": 2.0, "bonds_to_insulator_cations": 0.0, "bonds_along_the_face": 0.0, "share_with_under_four_bonds": 0.0}, "largest_force_left_ev_angstrom": 0.034, "quench_ps": 14.4, "structure_from_learned_potential": {"lattice_angstrom": [[10.88, 0.0, 0.0], [0.0, 10.88, 0.0], [0.0, 0.0, 32.453]], "sites_fractional": [["Si", 0.9683, 0.9764, 0.4173], ["Si", 0.2714, 0.2652, 0.4202], ["Si", 0.0246, 0.5077, 0.4202], ["Si", 0.2095, 0.7386, 0.4202], ["Si", 0.5255, 0.9976, 0.4215], ["Si", 0.7093, 0.2309, 0.4247], ["Si", 0.4734, 0.4881, 0.4187], ["Si", 0.7715, 0.7505, 0.4164], ["Si", 0.1296, 0.3693, 0.3773], ["Si", 0.377, 0.1135, 0.3815], ["Si", 0.1136, 0.8752, 0.3754], ["Si", 0.3641, 0.6323, 0.3789], ["Si", 0.6176, 0.3749, 0.3791], ["Si", 0.8632, 0.1302, 0.3807], ["Si", 0.6286, 0.8654, 0.3766], ["Si", 0.8807, 0.6117, 0.3763], ["Si", 0.9962, 0.2479, 0.3371], ["Si", 0.2491, 0.9986, 0.3367], ["Si", 0.996, 0.7455, 0.3339], ["Si", 0.2493, 0.5, 0.3353], ["Si", 0.4959, 0.2447, 0.3367], ["Si", 0.7487, 0.0001, 0.3357], ["Si", 0.4964, 0.7477, 0.3358], ["Si", 0.7473, 0.4944, 0.3359], ["Si", 0.125, 0.125, 0.2933], ["Si", 0.375, 0.375, 0.2933], ["Si", 0.125, 0.625, 0.2933], ["Si", 0.375, 0.875, 0.2933], ["Si", 0.625, 0.125, 0.2933], ["Si", 0.875, 0.375, 0.2933], ["Si", 0.625, 0.625, 0.2933], ["Si", 0.875, 0.875, 0.2933], ["Si", 0.0, 0.0, 0.2514], ["Si", 0.25, 0.25, 0.2514], ["Si", 0.0, 0.5, 0.2514], ["Si", 0.25, 0.75, 0.2514], ["Si", 0.5, 0.0, 0.2514], ["Si", 0.75, 0.25, 0.2514], ["Si", 0.5, 0.5, 0.2514], ["Si", 0.75, 0.75, 0.2514], ["Si", 0.125, 0.375, 0.2095], ["Si", 0.375, 0.125, 0.2095], ["Si", 0.125, 0.875, 0.2095], ["Si", 0.375, 0.625, 0.2095], ["Si", 0.625, 0.375, 0.2095], ["Si", 0.875, 0.125, 0.2095], ["Si", 0.625, 0.875, 0.2095], ["Si", 0.875, 0.625, 0.2095], ["Si", 0.0, 0.25, 0.1676], ["Si", 0.25, 0.0, 0.1676], ["Si", 0.0, 0.75, 0.1676], ["Si", 0.25, 0.5, 0.1676], ["Si", 0.5, 0.25, 0.1676], ["Si", 0.75, 0.0, 0.1676], ["Si", 0.5, 0.75, 0.1676], ["Si", 0.75, 0.5, 0.1676], ["Si", 0.125, 0.125, 0.1257], ["Si", 0.375, 0.375, 0.1257], ["Si", 0.125, 0.625, 0.1257], ["Si", 0.375, 0.875, 0.1257], ["Si", 0.625, 0.125, 0.1257], ["Si", 0.875, 0.375, 0.1257], ["Si", 0.625, 0.625, 0.1257], ["Si", 0.875, 0.875, 0.1257], ["Si", 0.9966, 0.0047, 0.0853], ["Si", 0.251, 0.2487, 0.083], ["Si", 0.0032, 0.4963, 0.0821], ["Si", 0.2535, 0.7466, 0.083], ["Si", 0.5036, 0.9969, 0.0824], ["Si", 0.7518, 0.2488, 0.0826], ["Si", 0.4993, 0.5011, 0.0839], ["Si", 0.7516, 0.7488, 0.0828], ["Si", 0.1332, 0.3759, 0.0388], ["Si", 0.3761, 0.1196, 0.0412], ["Si", 0.1207, 0.8765, 0.0465], ["Si", 0.3812, 0.6252, 0.039], ["Si", 0.6231, 0.3739, 0.0425], ["Si", 0.8814, 0.1288, 0.0395], ["Si", 0.6315, 0.8769, 0.0386], ["Si", 0.8734, 0.6176, 0.0408], ["Si", 0.0284, 0.2337, 0.9961], ["Si", 0.2223, 0.0136, 0.0028], ["Si", 0.9875, 0.7637, 0.0049], ["Si", 0.2856, 0.4738, 0.9961], ["Si", 0.4891, 0.2586, 0.0003], ["Si", 0.7882, 0.9751, 0.9976], ["Si", 0.5249, 0.7345, 0.9966], ["Si", 0.7233, 0.5176, 0.9993], ["O", 0.6913, 0.0574, 0.8094], ["O", 0.9278, 0.9054, 0.7773], ["O", 0.0278, 0.5558, 0.6071], ["O", 0.131, 0.125, 0.9883], ["O", 0.2266, 0.2337, 0.4658], ["Ga", 0.606, 0.9764, 0.8525], ["O", 0.5104, 0.8375, 0.8453], ["O", 0.7705, 0.0272, 0.9495], ["O", 0.233, 0.5488, 0.6876], ["O", 0.3855, 0.3095, 0.5486], ["O", 0.9824, 0.2779, 0.9516], ["Ga", 0.0684, 0.8321, 0.5811], ["Ga", 0.0027, 0.9872, 0.6635], ["O", 0.6365, 0.5959, 0.7075], ["O", 0.0213, 0.7091, 0.8223], ["Ga", 0.6385, 0.6793, 0.562], ["O", 0.4982, 0.0865, 0.8746], ["Ca", 0.8719, 0.2111, 0.723], ["Ga", 0.2662, 0.5071, 0.8298], ["Ga", 0.8766, 0.5664, 0.5805], ["O", 0.4775, 0.7896, 0.9535], ["O", 0.7303, 0.3206, 0.8809], ["O", 0.9653, 0.3845, 0.7064], ["O", 0.239, 0.1763, 0.7493], ["Ga", 0.6149, 0.4462, 0.6061], ["Ga", 0.8635, 0.027, 0.8078], ["Ga", 0.6189, 0.177, 0.7734], ["Ca", 0.779, 0.9067, 0.5908], ["O", 0.7725, 0.4953, 0.62], ["O", 0.5983, 0.273, 0.6009], ["O", 0.8721, 0.0147, 0.6979], ["O", 0.2518, 0.8106, 0.4603], ["Ca", 0.3968, 0.6206, 0.9097], ["Ca", 0.7335, 0.501, 0.4866], ["O", 0.1457, 0.9684, 0.6929], ["O", 0.1455, 0.429, 0.5417], ["O", 0.372, 0.3783, 0.4299], ["Ga", 0.082, 0.0513, 0.8716], ["O", 0.3549, 0.4353, 0.87], ["Ga", 0.3284, 0.4396, 0.6594], ["Ga", 0.9729, 0.5531, 0.84], ["Ca", 0.1116, 0.0106, 0.7619], ["O", 0.606, 0.0928, 0.7241], ["O", 0.0458, 0.7124, 0.5401], ["O", 0.0266, 0.9336, 0.9115], ["O", 0.2508, 0.5176, 0.9508], ["O", 0.766, 0.2604, 0.6643], ["O", 0.5365, 0.0785, 0.5384], ["O", 0.312, 0.611, 0.5424], ["Ca", 0.4092, 0.5788, 0.7274], ["O", 0.0278, 0.9683, 0.5507], ["Ca", 0.5758, 0.2732, 0.53], ["Ca", 0.4126, 0.7232, 0.4896], ["Ga", 0.5886, 0.9399, 0.5141], ["O", 0.0261, 0.1409, 0.6358], ["O", 0.6244, 0.6242, 0.986], ["Ca", 0.3321, 0.0822, 0.8255], ["O", 0.6139, 0.7398, 0.6149], ["O", 0.5009, 0.9214, 0.4641], ["Ca", 0.5471, 0.233, 0.6763], ["O", 0.5135, 0.69, 0.7754], ["Ga", 0.1632, 0.7804, 0.8422], ["Ca", 0.5212, 0.3174, 0.8662], ["Ga", 0.1536, 0.6033, 0.5647], ["O", 0.4705, 0.5004, 0.6331], ["O", 0.7318, 0.2829, 0.4717], ["Ga", 0.7321, 0.4817, 0.9005], ["Ca", 0.0893, 0.6883, 0.6649], ["Ca", 0.8607, 0.295, 0.8237], ["O", 0.6191, 0.1119, 0.4342], ["O", 0.7753, 0.6832, 0.7825], ["O", 0.6059, 0.5143, 0.5517], ["O", 0.804, 0.7063, 0.5576], ["O", 0.8729, 0.8603, 0.4272], ["Ca", 0.4152, 0.1179, 0.5915], ["Ca", 0.8459, 0.112, 0.5041], ["Ga", 0.4105, 0.7972, 0.8016], ["Ca", 0.1756, 0.3582, 0.9081], ["O", 0.7548, 0.9345, 0.518], ["O", 0.5847, 0.5468, 0.886], ["Ca", 0.3826, 0.9405, 0.7033], ["O", 0.965, 0.8579, 0.6275], ["O", 0.8828, 0.8618, 0.9877], ["Ga", 0.2344, 0.3092, 0.5733], ["Ca", 0.9028, 0.8017, 0.4998], ["O", 0.405, 0.3584, 0.706], ["Ca", 0.0966, 0.4836, 0.7439], ["O", 0.5535, 0.1922, 0.9613], ["O", 0.2892, 0.4495, 0.7767], ["O", 0.936, 0.4643, 0.7939], ["O", 0.8382, 0.1272, 0.5768], ["O", 0.8432, 0.5796, 0.8741], ["Ga", 0.1494, 0.832, 0.9352], ["Ca", 0.6779, 0.6961, 0.8478], ["Ga", 0.7077, 0.9937, 0.6915], ["O", 0.5333, 0.7926, 0.5389], ["Ga", 0.001, 0.3797, 0.515], ["O", 0.7628, 0.4507, 0.9565], ["Ga", 0.8576, 0.9596, 0.9049], ["O", 0.953, 0.1499, 0.7841], ["O", 0.2301, 0.7597, 0.8934], ["Ca", 0.1652, 0.0704, 0.5013], ["O", 0.1543, 0.9481, 0.8315], ["O", 0.3941, 0.1022, 0.6589], ["O", 0.9919, 0.6621, 0.7277], ["O", 0.668, 0.0257, 0.6368], ["O", 0.3856, 0.3606, 0.9861], ["O", 0.4691, 0.2345, 0.7944], ["Ga", 0.7361, 0.1749, 0.618], ["Ca", 0.3937, 0.6935, 0.6049], ["Ga", 0.5864, 0.7127, 0.6687], ["O", 0.7279, 0.3027, 0.7675], ["O", 0.202, 0.1421, 0.5711], ["O", 0.0693, 0.7201, 0.9664], ["O", 0.9084, 0.0758, 0.8633], ["O", 0.1923, 0.1715, 0.8739], ["O", 0.7469, 0.6909, 0.4611], ["O", 0.4233, 0.7462, 0.6773], ["Ca", 0.7699, 0.2409, 0.9437], ["O", 0.1978, 0.7507, 0.6053], ["Ca", 0.3235, 0.4378, 0.5007], ["O", 0.6544, 0.838, 0.7051], ["Ga", 0.6538, 0.722, 0.7471], ["O", 0.7374, 0.8862, 0.875], ["Ga", 0.9353, 0.7416, 0.7725], ["Ca", 0.9417, 0.3694, 0.6416], ["Ga", 0.348, 0.2981, 0.7575], ["Ga", 0.0218, 0.1225, 0.578], ["O", 0.1205, 0.6195, 0.4338], ["O", 0.9693, 0.4457, 0.462], ["Ca", 0.8081, 0.4904, 0.7386], ["O", 0.0119, 0.2152, 0.5252], ["O", 0.8675, 0.451, 0.5384], ["O", 0.1166, 0.4833, 0.8564], ["O", 0.2289, 0.3396, 0.629], ["Ca", 0.2114, 0.1717, 0.6755], ["O", 0.5077, 0.5338, 0.4652], ["O", 0.261, 0.9447, 0.9595], ["O", 0.0012, 0.0177, 0.4635], ["O", 0.2854, 0.682, 0.8168], ["Ca", 0.4648, 0.9997, 0.9386], ["O", 0.3492, 0.9266, 0.7736]]}, "structure_after_r2scan": {"lattice_angstrom": [[10.88, 0.0, 0.0], [0.0, 10.88, 0.0], [0.0, 0.0, 32.453]], "sites_fractional": [["Si", 0.9687, 0.9775, 0.4171], ["Si", 0.2689, 0.2684, 0.4193], ["Si", 0.0238, 0.5106, 0.4192], ["Si", 0.2116, 0.737, 0.42], ["Si", 0.5255, 0.0013, 0.4208], ["Si", 0.7098, 0.2325, 0.4237], ["Si", 0.4746, 0.4869, 0.4176], ["Si", 0.7705, 0.7537, 0.4162], ["Si", 0.1279, 0.3711, 0.3767], ["Si", 0.375, 0.1145, 0.3817], ["Si", 0.1148, 0.8755, 0.376], ["Si", 0.3654, 0.6321, 0.3787], ["Si", 0.6186, 0.3754, 0.3783], ["Si", 0.8641, 0.1313, 0.3808], ["Si", 0.6277, 0.8675, 0.3765], ["Si", 0.8794, 0.6143, 0.3763], ["Si", 0.9962, 0.2482, 0.3366], ["Si", 0.249, 0.9983, 0.3364], ["Si", 0.9967, 0.7466, 0.334], ["Si", 0.2495, 0.5005, 0.335], ["Si", 0.4953, 0.2443, 0.3366], ["Si", 0.7494, 0.0007, 0.3356], ["Si", 0.4968, 0.7481, 0.3356], ["Si", 0.7481, 0.4954, 0.3355], ["Si", 0.125, 0.125, 0.2933], ["Si", 0.375, 0.375, 0.2933], ["Si", 0.125, 0.625, 0.2933], ["Si", 0.375, 0.875, 0.2933], ["Si", 0.625, 0.125, 0.2933], ["Si", 0.875, 0.375, 0.2933], ["Si", 0.625, 0.625, 0.2933], ["Si", 0.875, 0.875, 0.2933], ["Si", 0.0, 0.0, 0.2514], ["Si", 0.25, 0.25, 0.2514], ["Si", 0.0, 0.5, 0.2514], ["Si", 0.25, 0.75, 0.2514], ["Si", 0.5, 0.0, 0.2514], ["Si", 0.75, 0.25, 0.2514], ["Si", 0.5, 0.5, 0.2514], ["Si", 0.75, 0.75, 0.2514], ["Si", 0.125, 0.375, 0.2095], ["Si", 0.375, 0.125, 0.2095], ["Si", 0.125, 0.875, 0.2095], ["Si", 0.375, 0.625, 0.2095], ["Si", 0.625, 0.375, 0.2095], ["Si", 0.875, 0.125, 0.2095], ["Si", 0.625, 0.875, 0.2095], ["Si", 0.875, 0.625, 0.2095], ["Si", 0.0, 0.25, 0.1676], ["Si", 0.25, 0.0, 0.1676], ["Si", 0.0, 0.75, 0.1676], ["Si", 0.25, 0.5, 0.1676], ["Si", 0.5, 0.25, 0.1676], ["Si", 0.75, 0.0, 0.1676], ["Si", 0.5, 0.75, 0.1676], ["Si", 0.75, 0.5, 0.1676], ["Si", 0.125, 0.125, 0.1257], ["Si", 0.375, 0.375, 0.1257], ["Si", 0.125, 0.625, 0.1257], ["Si", 0.375, 0.875, 0.1257], ["Si", 0.625, 0.125, 0.1257], ["Si", 0.875, 0.375, 0.1257], ["Si", 0.625, 0.625, 0.1257], ["Si", 0.875, 0.875, 0.1257], ["Si", 0.9968, 0.005, 0.0854], ["Si", 0.25, 0.25, 0.0831], ["Si", 0.0028, 0.4973, 0.0823], ["Si", 0.253, 0.7476, 0.0833], ["Si", 0.503, 0.998, 0.0828], ["Si", 0.7511, 0.25, 0.0829], ["Si", 0.4988, 0.5026, 0.084], ["Si", 0.7517, 0.7501, 0.0829], ["Si", 0.1327, 0.3784, 0.0389], ["Si", 0.3768, 0.1218, 0.0417], ["Si", 0.1224, 0.8785, 0.0466], ["Si", 0.3807, 0.6282, 0.0392], ["Si", 0.6245, 0.3767, 0.0427], ["Si", 0.8817, 0.1313, 0.04], ["Si", 0.6321, 0.8804, 0.039], ["Si", 0.8752, 0.6207, 0.0408], ["Si", 0.028, 0.2357, 0.9968], ["Si", 0.223, 0.0177, 0.0033], ["Si", 0.9882, 0.7682, 0.0051], ["Si", 0.2862, 0.4763, 0.9971], ["Si", 0.4895, 0.2622, 0.0011], ["Si", 0.7887, 0.9791, 0.9983], ["Si", 0.5253, 0.7385, 0.9977], ["Si", 0.7236, 0.5225, 1.0], ["O", 0.695, 0.0751, 0.8102], ["O", 0.9321, 0.919, 0.7779], ["O", 0.0265, 0.5619, 0.6064], ["O", 0.1312, 0.1277, 0.9885], ["O", 0.2207, 0.2425, 0.4652], ["Ga", 0.609, 0.9908, 0.8524], ["O", 0.5122, 0.8547, 0.8424], ["O", 0.7698, 0.0327, 0.9502], ["O", 0.2326, 0.5551, 0.6871], ["O", 0.3828, 0.3165, 0.5458], ["O", 0.9806, 0.2799, 0.9522], ["Ga", 0.0675, 0.8383, 0.5808], ["Ga", 0.0034, 0.9969, 0.6629], ["O", 0.6377, 0.6086, 0.7071], ["O", 0.0214, 0.7229, 0.823], ["Ga", 0.6405, 0.689, 0.561], ["O", 0.5002, 0.0981, 0.8754], ["Ca", 0.8653, 0.2227, 0.7228], ["Ga", 0.2691, 0.5198, 0.8295], ["Ga", 0.8762, 0.5734, 0.5792], ["O", 0.4781, 0.7941, 0.9544], ["O", 0.7303, 0.3313, 0.8813], ["O", 0.9613, 0.3963, 0.706], ["O", 0.2331, 0.1959, 0.7471], ["Ga", 0.614, 0.4558, 0.6046], ["Ga", 0.8671, 0.0407, 0.8081], ["Ga", 0.6204, 0.1919, 0.7737], ["Ca", 0.7783, 0.9151, 0.5905], ["O", 0.7711, 0.5043, 0.619], ["O", 0.5965, 0.2826, 0.5992], ["O", 0.8738, 0.0254, 0.6975], ["O", 0.2554, 0.8064, 0.4606], ["Ca", 0.3959, 0.6276, 0.9118], ["Ca", 0.7343, 0.5043, 0.4843], ["O", 0.1467, 0.9816, 0.6926], ["O", 0.1424, 0.4355, 0.5409], ["O", 0.3724, 0.3785, 0.4292], ["Ga", 0.0852, 0.0619, 0.8731], ["O", 0.3558, 0.4474, 0.8702], ["Ga", 0.3314, 0.4507, 0.6579], ["Ga", 0.9746, 0.5665, 0.8401], ["Ca", 0.1149, 0.0264, 0.7621], ["O", 0.619, 0.1103, 0.724], ["O", 0.0453, 0.7193, 0.5397], ["O", 0.0285, 0.944, 0.9126], ["O", 0.2516, 0.5216, 0.9516], ["O", 0.7646, 0.2697, 0.6628], ["O", 0.5355, 0.085, 0.5381], ["O", 0.3116, 0.6159, 0.5416], ["Ca", 0.4106, 0.5892, 0.726], ["O", 0.0281, 0.9754, 0.551], ["Ca", 0.5717, 0.28, 0.5273], ["Ca", 0.4201, 0.7237, 0.4874], ["Ga", 0.5867, 0.9465, 0.5135], ["O", 0.0257, 0.1508, 0.6351], ["O", 0.6241, 0.628, 0.9865], ["Ca", 0.3357, 0.0921, 0.827], ["O", 0.6165, 0.7518, 0.6139], ["O", 0.5001, 0.9256, 0.4636], ["Ca", 0.5462, 0.2386, 0.675], ["O", 0.5113, 0.7046, 0.7733], ["Ga", 0.165, 0.7921, 0.8427], ["Ca", 0.5217, 0.3287, 0.8675], ["Ga", 0.1534, 0.6098, 0.5635], ["O", 0.4721, 0.5136, 0.632], ["O", 0.7322, 0.2856, 0.4709], ["Ga", 0.7329, 0.4924, 0.901], ["Ca", 0.0859, 0.6906, 0.6638], ["Ca", 0.8601, 0.3093, 0.8239], ["O", 0.6193, 0.1143, 0.4345], ["O", 0.7746, 0.6994, 0.7822], ["O", 0.6058, 0.5251, 0.5508], ["O", 0.8058, 0.7157, 0.5577], ["O", 0.8733, 0.8619, 0.4273], ["Ca", 0.4142, 0.1275, 0.5905], ["Ca", 0.845, 0.1169, 0.5028], ["Ga", 0.409, 0.8111, 0.7998], ["Ca", 0.175, 0.3696, 0.9081], ["O", 0.7529, 0.9407, 0.5182], ["O", 0.5856, 0.5581, 0.8863], ["Ca", 0.367, 0.9439, 0.7004], ["O", 0.9658, 0.8663, 0.6276], ["O", 0.883, 0.8658, 0.9879], ["Ga", 0.2339, 0.3172, 0.5716], ["Ca", 0.9021, 0.8088, 0.4991], ["O", 0.4084, 0.3691, 0.7049], ["Ca", 0.0967, 0.4905, 0.7437], ["O", 0.5541, 0.1979, 0.9616], ["O", 0.2923, 0.4625, 0.7764], ["O", 0.9371, 0.4781, 0.794], ["O", 0.8378, 0.1331, 0.5762], ["O", 0.8432, 0.5897, 0.8737], ["Ga", 0.1503, 0.8396, 0.9357], ["Ca", 0.6777, 0.7088, 0.8482], ["Ga", 0.7095, 0.0044, 0.6906], ["O", 0.5304, 0.7998, 0.5389], ["Ga", 0.9985, 0.3853, 0.5136], ["O", 0.7644, 0.4582, 0.9567], ["Ga", 0.8596, 0.9699, 0.9053], ["O", 0.9525, 0.1651, 0.7839], ["O", 0.2311, 0.7679, 0.8938], ["Ca", 0.1629, 0.0788, 0.5007], ["O", 0.1579, 0.9602, 0.8328], ["O", 0.3928, 0.1086, 0.6582], ["O", 0.9945, 0.6731, 0.7285], ["O", 0.6665, 0.0368, 0.6363], ["O", 0.3856, 0.3634, 0.9866], ["O", 0.4677, 0.2439, 0.7935], ["Ga", 0.7342, 0.1845, 0.6162], ["Ca", 0.3958, 0.7063, 0.6017], ["Ga", 0.5862, 0.7227, 0.6674], ["O", 0.7268, 0.3203, 0.7686], ["O", 0.2008, 0.1504, 0.5707], ["O", 0.0687, 0.7262, 0.9658], ["O", 0.912, 0.0863, 0.8638], ["O", 0.1958, 0.1823, 0.8747], ["O", 0.744, 0.6964, 0.4614], ["O", 0.4222, 0.7537, 0.6755], ["Ca", 0.7692, 0.2484, 0.9445], ["O", 0.1972, 0.7563, 0.6049], ["Ca", 0.317, 0.4445, 0.4979], ["O", 0.6537, 0.85, 0.7037], ["Ga", 0.6535, 0.7365, 0.7462], ["O", 0.7387, 0.8988, 0.8748], ["Ga", 0.9363, 0.7547, 0.7728], ["Ca", 0.9366, 0.3782, 0.6411], ["Ga", 0.3487, 0.3108, 0.7564], ["Ga", 0.0207, 0.1301, 0.5775], ["O", 0.1224, 0.6183, 0.434], ["O", 0.9651, 0.4501, 0.461], ["Ca", 0.808, 0.5044, 0.7389], ["O", 0.0093, 0.2216, 0.5251], ["O", 0.8661, 0.4581, 0.5374], ["O", 0.1188, 0.496, 0.856], ["O", 0.2368, 0.3477, 0.6273], ["Ca", 0.2112, 0.1848, 0.6742], ["O", 0.5096, 0.5315, 0.4645], ["O", 0.2636, 0.9503, 0.9598], ["O", 0.0005, 0.018, 0.4639], ["O", 0.2861, 0.695, 0.8164], ["Ca", 0.4685, 0.0061, 0.94], ["O", 0.3424, 0.9391, 0.7721]]}, "definitions": "The barrier for holes is the channel's valence edge less the insulator's, and that for electrons is the insulator's conduction edge less the channel's. By our own rule, the glass's valence edge passes over one filled level for every 20 anions, which in oxides usually puts it 0.2 to 0.7 eV under the highest, and with nitrogen can put it further. Its conduction edge passes over up to as many empty levels that are spread over fewer than ten atoms.", "run_times": ["r²SCAN and HSE06 on the channel's crystal in our DFT code (8 atoms): 26 s on 16 vCPUs (Intel Xeon).", "melt, quench and vibrations of the glass with PET-MAD, 6 runs (117 atoms): 2,626 to 3,286 s each on 4 vCPUs (AMD EPYC).", "r²SCAN relaxation of the glass in our DFT code, 6 runs (117 atoms): 103 to 549 s each on 16 vCPUs (AMD EPYC, Intel Xeon).", "levels of the glass in our DFT code, once with HSE06 and twice with dielectric-dependent PBE0, 6 runs (117 atoms): 407 to 944 s each on 16 vCPUs (AMD EPYC, Intel Xeon).", "melt and quench of the insulator on the channel with PET-MAD, 10 runs (230 atoms): 613 to 1,290 s each on 16 vCPUs (AMD EPYC, Intel Xeon).", "r²SCAN relaxation of the stack in our DFT code, 10 runs (230 atoms): 134 to 285 s each on 16 vCPUs (AMD EPYC, Intel Xeon)."]}